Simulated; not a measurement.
{"formula": "Ba2Y2O5", "space_group": "C2/m", "property": "point defect", "of": {"defect": "Y on Ba's site"}, "method": {"name": "HSE06 supercell at one k-point, with the atoms held where r²SCAN left them after a search in PBEsol, and corrected for its size", "program": "VASP 6.6.1, with our DFT code for the band gap and the permittivities, and pydefect 0.10.1 for the correction", "known_error": "This sort of defect wasn't checked systematically, but donors' levels deeper than 0.1 eV were 0.3 eV from measured ones on average, and anion vacancies' 0.5 eV."}, "notes": ["Charges from +1 to −1 were calculated, in a supercell of 72 atoms whose images lie 11.1 Å apart. There, at one mean-value k-point, away from Γ, VASP relaxed ten defect structures with PBEsol, and then, with r²SCAN, the best at each charge that the defect held. A relaxation stops, often at its first step in the second functional, once it is predicted to gain under 4 meV more in the first or 8 meV in the second, and that gain is counted. One that runs out of steps may have up to 50 meV left. The size correction (after Kumagai and Oba) uses a static permittivity of 13.9 to 19.9 by axis.", "Only the nearest neighbours are listed, so longer bonds may be left out.", "The remaining notes are on the crystal's structure and ground state.", "The gap in r²SCAN is typically 20 to 30% too narrow, by our tests."], "caution": "Some of these results are doubtful; see the notes after them.", "values": {"host_band_gap_eV": 4.35, "stable_charges": [1, 0], "transition_levels": [{"charges": "+1/0", "above_valence_band_eV": 4.31, "below_conduction_band_eV": 0.04, "kind": "shallow donor"}]}, "structure": {"cell": {"a": 12.346, "b": 4.299, "c": 7.082, "beta": 123.71}, "sites": [["Ba", "4i", 0.3702, 0, 0.0214], ["Y", "4i", 0.1125, 0, 0.4132], ["O", "2a", 0, 0, 0], ["O", "4i", 0.1133, 0, 0.7265], ["O", "4i", 0.3442, 0, 0.6188]], "relaxed_in": "r²SCAN", "starting_structure": "a calculated one from the Alexandria database"}, "ground_state": {"method": "r²SCAN", "program": "our DFT code", "energy_above_hull_meV_per_atom": 56, "magnetic_order": "none"}, "notes_on_the_results": {"notes": ["VASP then ran HSE06 on two of the defect's structures and on the perfect cell, with the atoms held. Those are the states that were stable in r²SCAN or might become so, and the hybrid hasn't tested any other charge. The valence-band top is the perfect cell's highest level, moved by r²SCAN's step from its k-point to the true top, and the gap of 4.3 eV is HSE06's by our DFT code.", "As the Fermi level rises through the gap, the defect's charge goes from +1 to 0. (+1/0) is shallow: no deeper state of its electron was found, and a hydrogen-like model with a calculated band mass of 0.69 free-electron masses binds it by roughly 0.035 eV. No negative state was found to be stable in the gap.", "Counting from the valence-band top, the study from r²SCAN's energies, in the same gap, has (+1/0) shallow, about 0.035 eV from the conduction-band bottom by a hydrogen-like model.", "At a charge of +1, it has 7 O at 2.16 to 2.75 Å, where Ba had 7 O at 2.66 to 2.99 Å, and lies 0.3 Å off the site, and one O atom has moved 0.7 Å towards the defect's site.", "In HSE06 some of the charge is in a band at a charge of 0, so that state is left out.", "At a charge of −1 the extra electrons spread widely from each of the search's usual starting structures that settled in PBEsol, whose conduction band lies too low. So four distorted starting structures were relaxed again at a k-point where that band lies 0.55 eV higher. None gave a settled structure with those electrons localised in the gap. A DX centre isn't ruled out.", "These further numbers aren't settled. A state at a charge of 0 isn't counted, since some of the charge is in a band. If it is counted, then by HSE06's own states, at +1 and 0, (+1/0) lies 0.09 eV below the conduction-band bottom. The energy of so spread an electron depends on the cell. At its one k-point, the perfect crystal's lowest empty level lies 0.13 eV above the conduction-band bottom, and the electron gains up to 0.10 eV by exchange with itself.", "A shallow level's depth isn't the hybrid's own, since the model takes its mass and permittivity from the study in r²SCAN. HSE06 often makes so wide a gap too narrow, by a few tenths of an eV or, in the widest, by over 2 eV, so levels may lie further from one edge or both than is given, and one just inside the true gap may be missed.", "The remaining notes are on the crystal's structure and ground state.", "Another structure of this formula, one built by analogy in space group Pbam, lies 5 meV per atom below the crystal."]}, "run_times": {"this_property": ["Our DFT code, r²SCAN single point (9 atoms, 72 k-points): 7 s on 4 vCPUs (Intel Xeon Platinum 8488C).", "Our DFT code, HSE06 single point with band energies (9 atoms, 36 k-points, bands at 3 k-points): 29 s on 16 vCPUs (AMD EPYC).", "Our DFT code, r²SCAN single point with band energies (9 atoms, 135 k-points, bands at 4 k-points): 6 s on 4 vCPUs (AMD EPYC 9R45).", "Our DFT code, r²SCAN DFPT Γ-point phonons, permittivity and Born charges with their ground state (9 atoms, 72 k-points, further k-points of its own for the field's response): 19 s on 16 vCPUs (AMD EPYC).", "pydefect, finite-size charge corrections, 12 runs: 2 to 3 s each on 4 vCPUs (Intel Xeon), summing to 26 s.", "Its runs, timed or not, include those on the perfect crystal, and the semilocal search for the defect's structures."]}}